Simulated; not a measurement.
{"formula": "MnGaF5", "space_group": "C2/c", "property": "effective masses", "method": {"name": "r²SCAN+U without spin–orbit coupling or phonons, as the bare bands' conductivity masses, averaged over each edge's carriers at 300 K", "program": "The DFT code and BoltzTraP2 26.3.1"}, "notes": ["A carrier's mass is the harmonic mean over directions.", "The distance to the next band is the least at one k-point, among the states within 0.1 eV of the edge.", "The moments are held in their order, which a real crystal may have lost at 300 K. Another order, even of nearly the same energy, can halve or double a heavy mass.", "Values are capped at 50 mₑ. A heavier mass is only rough, and the interpolation's noise can make it far too light.", "These masses can depend strongly on the U, and with the same U two codes differed by a quarter in one of our tests. Real carriers in such a crystal may hop as small polarons, which are left out.", "Coordinates of k are in the reciprocal axes of the conventional cell.", "The remaining notes are on the crystal's structure and ground state.", "In our tests on five chlorides and bromides, the gap in r²SCAN with a U was up to 1.5 eV too narrow. We have tested no fluoride, whose gap may be several eV too narrow.", "r²SCAN+U can choose the wrong magnetic order, or give one to a crystal that really has none."], "caution": "Some of these results are doubtful; see the notes after them.", "values": {"electron_mass_mₑ": 0.52, "electron_masses_by_direction_mₑ": {"along b": 0.51, "at 14° from c": 0.52, "at 14° from the normal to the bc plane": 0.52}, "electron_density_of_states_mass_mₑ": 0.51, "effective_density_of_conduction_states_at_300_K_per_cm3": 9.2e+18, "conduction_bottom_at": "Γ", "distance_to_the_next_conduction_band_of_its_spin_eV": 2.06, "hole_mass_mₑ": 9.4, "hole_masses_by_direction_mₑ": {"along a": 4.8, "along b": 9.8, "normal to the ab plane": "over 50"}, "hole_density_of_states_mass_mₑ": 9.9, "effective_density_of_valence_states_at_300_K_per_cm3": 7.8e+20, "valence_top_at": "zone-boundary point k = (0, 0, 0.5)", "distance_to_the_next_valence_band_of_its_spin_eV": 0.73}, "structure": {"cell": {"a": 8.593, "b": 6.228, "c": 7.411, "beta": 115.74}, "sites": [["Mn", "4e", 0, 0.4629, 0.25], ["Ga", "4a", 0, 0, 0], ["F", "4e", 0, 0.0862, 0.25], ["F", "8f", 0.0209, 0.2972, 0.9687], ["F", "8f", 0.2375, 0.0336, 0.6266]], "relaxed_in": "r²SCAN+U (U = 1.7 eV on Mn)", "starting_structure": "a calculated one from the Alexandria database"}, "ground_state": {"method": "r²SCAN+U", "program": "dft", "energy_above_hull_meV_per_atom": 10, "magnetic_order": "antiferromagnetic"}, "notes_on_the_results": {"notes": ["Holes, whose edge lies at the zone-boundary point k = (0, 0, 0.5): 4.78 mₑ along a, 9.75 along b and 110 normal to the ab plane, with a harmonic mean of 9.36. Their density-of-states mass, with all bands and valleys, is 9.91 mₑ. At the edge's own wavevector, the next band of its spin lies 0.91 eV lower. Among the states within 0.1 eV of the edge, that vertical distance falls to about 0.73 eV.", "The remaining notes are on the crystal's structure and ground state.", "Only estimates put some other structures of this formula higher, so one may still be lower. They rest on stored DFT results in the DFT code's r²SCAN+U+rVV10, shifted by a fit to the scale of the DFT code's r²SCAN+U. Only the shift depends on structures that a learned potential relaxed."], "on_the_method": {"known_error": "We have no test on magnets or on bands as narrow as its holes', whose masses depend strongly on the functional and the U, and whose real carriers often hop as small polarons."}}, "run_times": {"this_property": ["r²SCAN+U single point with band energies, 5 runs (14 atoms, 245 k-points, spin-polarised): from 46 s (bands at 86 k-points) to 1.7 min (bands at 320 k-points) on 16 vCPUs, summing to 7.0 min.", "BoltzTraP2, band interpolation and Boltzmann transport (14 atoms, 4 bands, 493 irreducible k-points): 8 s on 4 vCPUs (AMD EPYC).", "Together these used 1.9 vCPU-hours."]}}